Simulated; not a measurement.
{"formula": "Ba5IrIn", "space_group": "C2/c", "property": "orbital make-up of the electronic states", "method": {"name": "r²SCAN, with Löwdin's projections of the states", "program": "our DFT code", "known_error": "In our tests on 61 crystals, our DFT code and VASP agreed within 0.05 eV on a centre and 1 point on a share nine times in ten, but another choice of orbitals often changes a share by 10 to 60% of itself, and typically moves a centre by 0.1 eV, or by 0.3 for an early metal's d and 0.7 for a metal's p."}, "notes": ["Our DFT code projects the states on free atoms' orbitals, made orthogonal by Löwdin's method, and our own script averages over energy, so counts and shares are approximate.", "The values leave out spin–orbit coupling.", "The remaining notes are on the crystal's structure and ground state.", "r²SCAN can give a metal moments that are too large, or that the real one lacks, and can choose the wrong order."], "caution": "Some of these results are doubtful; see the notes after them.", "structure": {"cell": {"a": 9.634, "b": 13.455, "c": 10.885, "beta": 105.84}, "sites": [["Ba", "4e", 0, 0.0999, 0.25], ["Ba", "8f", 0.1261, 0.191, 0.6159], ["Ba", "8f", 0.1866, 0.4307, 0.9698], ["Ir", "4a", 0, 0, 0], ["In", "4e", 0, 0.3727, 0.25]], "relaxed_in": "r²SCAN", "starting_structure": "a calculated one from the Alexandria database"}, "values": {"filled_shells": null, "shares_at_the_fermi_level_percent": null}, "ground_state": {"method": "r²SCAN", "program": "our DFT code", "energy_above_hull_meV_per_atom": 51, "magnetic_order": "antiferromagnetic"}, "notes_on_the_results": {"notes": ["A run for this analysis departs from the ground state's: a moment differs by 0.24 μB. So one of the two isn't converged, or they are in different states. For that reason its figures, which follow, don't count as the crystal's values. Filled states per atom, of the shells that this analysis covers, with their centre, and in brackets their mean energies around the 10% and the 90% mark: Ba 5p, 6.0 electrons at −14.33 eV (−14.65 to −13.92); Ir 5d, 8.9 electrons at −2.09 eV (−2.34 to −1.72); In 5s, 1.7 electrons at −4.95 eV (−5.07 to −3.79); In 5p, 3.2 electrons at −0.76 eV (−2.44 to −0.20). Energies are from the Fermi level, and states are counted down to −12 eV, or −17 for Ba 5p, In 5s and In 5p. A shell may have gaps between its marks, and a little weight in a distant band can pull either one far out.", "A run for this analysis departs from the ground state's: a moment differs by 0.24 μB. So one of the two isn't converged, or they are in different states. For that reason its figures, which follow, don't count as the crystal's values. States at the Fermi level, per eV and per atom of each element: Ba 5d 0.641, Ir 5d 0.086, In 5s 0.037 and In 5p 0.790. So the states there are 62% Ba 5d, 2% Ir 5d, 1% In 5s, 15% In 5p and 20% in other orbitals. The d shell of Ba is wide enough to take in part of its neighbours' states, so its share can be too high. All the states, of both spins, per eV and atom: 0.737 at the Fermi level. Below it they average 0.809 over 0.3 eV and 0.764 over 1.5 eV, and above it 1.014 and 1.195. Within 1.5 eV of the Fermi level, and averaged over about 0.1 eV, that density is highest (1.47) at +0.95 eV. It is lowest (0.43) at the lower end of that range."]}, "run_times": {"this_property": ["Our DFT code, r²SCAN single point with density of states, 8 runs (28 atoms, 245-point k-mesh for the density of states, spin-polarised): from 4.8 min (48 k-points) to 35 min (120 k-points) on 16 vCPUs, summing to 3.1 h.", "Of these, the runs added for the analysis of the shells (methods run: r²SCAN) used 26 vCPU-hours.", "Of these, the runs added for the analysis of the Fermi level (methods run: r²SCAN) used 23 vCPU-hours.", "A calculation may also rest on runs that weren't added for it."]}}